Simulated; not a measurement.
{"material": "amorphous Ga₀.₆Hf₀.₄O₁.₀₃N₀.₄₄ on SiGe₃", "family": "amorphous insulators on silicon, germanium and other cubic channels", "design": {"channel": "SiGe3", "host": "Ga", "guest": "Hf", "share": 0.4, "nitrogen": 0.3}, "what": "one periodic stack of amorphous Ga₀.₆Hf₀.₄O₁.₀₃N₀.₄₄ and SiGe₃(001), with two interfaces", "formula": "Ga33Hf22Ge64N29O66Si24", "method": "A stack is periodic, with two abrupt interfaces on SiGe₃(001), and has no native oxide, interlayer, hydrogen or fixed charge. The insulator has just enough extra anions to take the electrons of the faces' cut bonds. The channel is an unstrained, ordered cell of eight atoms, and not a random alloy. The insulator was melted and quenched between the faces by the learned potential PET-MAD, with every mass set to 25 u, under restraints that keep the channel whole, its back bonds free of anions, the anions apart and the film unpolarised. Then r²SCAN relaxed it for up to about eight steps at one k-point, with the channel's inner planes held, and lined up the two sides by the potentials at their atoms. The insulator's edges are medians over 6 cells of the glass alone, which PET-MAD quenched and r²SCAN relaxed. They are from PBE0 with 1/ε∞ of exact exchange, in one snapshot of PET-MAD's zero-point and 300 K vibrations. The channel's edges are HSE06's at r²SCAN's lattice, with the valence edge raised as spin–orbit coupling raises r²SCAN's. The code is our DFT code, but for the channel's lattice and spin–orbit shift and the glass's ε∞, which are VASP's.", "check_against_measurements": {"summary": "This method failed its check, against internal photoemission from one group on 12 channels and photoemission from seven groups on silicon. Between channels, a change in the insulator's conduction edge over the channel's valence edge was 0.68 eV off (root mean square), where 0.5 was allowed and predicting no change gives 0.70. A change of insulator was 0.69 eV off for electrons, against 0.64, and 0.87 for holes, against 0.92. Without silica, both were about twice as far off as predicting no change. Against internal photoemission, the conduction edges of insulators other than silica lay 0.5 eV too low on silicon, on average, and 0.5 eV too high on germanium. Barriers for holes were 0.7 eV too high on average, and Al₂O₃'s and HfO₂'s on silicon 0.9 to 2.3 eV too high. Nine of the alloy channels weren't compared, SiGe among them. The channel's gap, which the barrier for electrons subtracts, is unchecked, as are the density, the permittivity and the bonds.", "properties": {}}, "caveats": ["The potential feels no long-range field, and it sets where the ions near the interface end up, and so the interface's dipole. Melting eight pairs again in r²SCAN moved their mean barriers by up to 0.7 eV, and the standard errors leave that out.", "A stack has a gap if r²SCAN gives it over 0.3 eV at its one k-point. The others are averaged in, and the mean is unsound if they are the majority.", "By our own rule, a cell is partly crystallised if its cations' strongest Bragg peak is over half a perfect crystal's. Glassy ones have 0.15 to 0.4 of it, and some lie between.", "The hybrid's gaps of these glasses can miss those of real films by about 2 eV either way. Silica's is 9.9 eV against a measured 8.9 (Afanas'ev and Stesmans, 2000)."], "this_stack": {"electron_barrier_ev": 0.957, "hole_barrier_ev": 2.366, "r2scan_gap_at_one_k_point_ev": 0.411}, "mean_of_all_stacks": {"electron_barrier_ev": 0.94, "hole_barrier_ev": 2.383, "percent_with_a_gap": 70.0}, "partly_crystallised": false, "strongest_bragg_peak_of_the_cations": 0.258, "mean_atom_of_the_channel_faces": {"bonds_to_insulator_anions": 1.938, "bonds_to_insulator_cations": 0.188, "bonds_along_the_face": 0.125, "share_with_under_four_bonds": 0.062}, "largest_force_left_ev_angstrom": 0.053, "quench_ps": 14.1, "structure_from_learned_potential": {"lattice_angstrom": [[11.229, 0.0, 0.0], [0.0, 11.229, 0.0], [0.0, 0.0, 31.664]], "sites_fractional": [["Ge", 0.0193, 0.0155, 0.4516], ["Ge", 0.25, 0.217, 0.435], ["Ge", 0.0502, 0.4959, 0.446], ["Ge", 0.2314, 0.7432, 0.4381], ["Ge", 0.5412, 0.0267, 0.4442], ["Ge", 0.7397, 0.2495, 0.4357], ["Ge", 0.5267, 0.5172, 0.4373], ["Ge", 0.7402, 0.7282, 0.4448], ["Ge", 0.3895, 0.1039, 0.3947], ["Ge", 0.3789, 0.6292, 0.3979], ["Ge", 0.8799, 0.1187, 0.4009], ["Ge", 0.8862, 0.6101, 0.4039], ["Si", 0.1448, 0.371, 0.3951], ["Si", 0.1192, 0.8834, 0.3984], ["Si", 0.6285, 0.3809, 0.3919], ["Si", 0.6401, 0.876, 0.4009], ["Si", 0.2471, 0.9952, 0.354], ["Si", 0.2567, 0.5035, 0.3538], ["Si", 0.7541, 0.9995, 0.3558], ["Si", 0.7573, 0.5034, 0.3543], ["Ge", 0.0033, 0.2508, 0.3561], ["Ge", 0.9972, 0.7494, 0.357], ["Ge", 0.4998, 0.2512, 0.3534], ["Ge", 0.5056, 0.7585, 0.3561], ["Ge", 0.1264, 0.1236, 0.3103], ["Ge", 0.3736, 0.3764, 0.3103], ["Ge", 0.1264, 0.6236, 0.3103], ["Ge", 0.3736, 0.8764, 0.3103], ["Ge", 0.6264, 0.1236, 0.3103], ["Ge", 0.8736, 0.3764, 0.3103], ["Ge", 0.6264, 0.6236, 0.3103], ["Ge", 0.8736, 0.8764, 0.3103], ["Ge", 0.0014, 0.9986, 0.265], ["Ge", 0.2486, 0.2514, 0.265], ["Ge", 0.0014, 0.4986, 0.265], ["Ge", 0.2486, 0.7514, 0.265], ["Ge", 0.5014, 0.9986, 0.265], ["Ge", 0.7486, 0.2514, 0.265], ["Ge", 0.5014, 0.4986, 0.265], ["Ge", 0.7486, 0.7514, 0.265], ["Ge", 0.3736, 0.1236, 0.2207], ["Ge", 0.3736, 0.6236, 0.2207], ["Ge", 0.8736, 0.1236, 0.2207], ["Ge", 0.8736, 0.6236, 0.2207], ["Si", 0.1264, 0.3764, 0.2207], ["Si", 0.1264, 0.8764, 0.2207], ["Si", 0.6264, 0.3764, 0.2207], ["Si", 0.6264, 0.8764, 0.2207], ["Si", 0.2486, 0.9986, 0.1773], ["Si", 0.2486, 0.4986, 0.1773], ["Si", 0.7486, 0.9986, 0.1773], ["Si", 0.7486, 0.4986, 0.1773], ["Ge", 0.0014, 0.2514, 0.1773], ["Ge", 0.0014, 0.7514, 0.1773], ["Ge", 0.5014, 0.2514, 0.1773], ["Ge", 0.5014, 0.7514, 0.1773], ["Ge", 0.1264, 0.1236, 0.133], ["Ge", 0.3736, 0.3764, 0.133], ["Ge", 0.1264, 0.6236, 0.133], ["Ge", 0.3736, 0.8764, 0.133], ["Ge", 0.6264, 0.1236, 0.133], ["Ge", 0.8736, 0.3764, 0.133], ["Ge", 0.6264, 0.6236, 0.133], ["Ge", 0.8736, 0.8764, 0.133], ["Ge", 0.9945, 0.0044, 0.0845], ["Ge", 0.2457, 0.2531, 0.0835], ["Ge", 0.0057, 0.4968, 0.0858], ["Ge", 0.2448, 0.7522, 0.0887], ["Ge", 0.5078, 0.9981, 0.0865], ["Ge", 0.7464, 0.2497, 0.0879], ["Ge", 0.5013, 0.4977, 0.0871], ["Ge", 0.7554, 0.7451, 0.0857], ["Ge", 0.374, 0.115, 0.0415], ["Ge", 0.3435, 0.5955, 0.0472], ["Ge", 0.8499, 0.1174, 0.0388], ["Ge", 0.8801, 0.6157, 0.0388], ["Si", 0.1144, 0.3727, 0.0356], ["Si", 0.1214, 0.8733, 0.0431], ["Si", 0.6251, 0.3713, 0.0419], ["Si", 0.632, 0.8688, 0.0424], ["Si", 0.2659, 0.968, 0.0008], ["Si", 0.2017, 0.4932, 0.9801], ["Si", 0.7238, 0.9148, 0.9754], ["Si", 0.7803, 0.4569, 0.0004], ["Ge", 0.9325, 0.2868, 0.9961], ["Ge", 0.0291, 0.7288, 0.9924], ["Ge", 0.4977, 0.243, 0.9957], ["Ge", 0.4615, 0.749, 0.0137], ["Hf", 0.4472, 0.9522, 0.6048], ["N", 0.9458, 0.2426, 0.9388], ["O", 0.6869, 0.8015, 0.8062], ["Ga", 0.7536, 0.1433, 0.7292], ["Ga", 0.1942, 0.4774, 0.5323], ["Hf", 0.6543, 0.6348, 0.9199], ["Hf", 0.4794, 0.8674, 0.9333], ["O", 0.3536, 0.0868, 0.569], ["O", 0.8997, 0.8315, 0.5817], ["O", 0.8901, 0.1893, 0.7019], ["Ga", 0.1954, 0.5166, 0.8842], ["Hf", 0.521, 0.1433, 0.8796], ["Ga", 0.0046, 0.135, 0.6641], ["N", 0.284, 0.6056, 0.5418], ["N", 0.5657, 0.5735, 0.5572], ["O", 0.6463, 0.6369, 0.6728], ["Ga", 0.4306, 0.4136, 0.9258], ["N", 0.1925, 0.5147, 0.6334], ["O", 0.8317, 0.0047, 0.9636], ["N", 0.0066, 0.7778, 0.9376], ["Hf", 0.848, 0.1063, 0.911], ["O", 0.5368, 0.5198, 0.8943], ["O", 0.433, 0.9332, 0.7702], ["O", 0.4724, 0.0146, 0.4941], ["N", 0.3308, 0.4116, 0.8779], ["N", 0.2078, 0.3266, 0.5638], ["N", 0.4163, 0.1688, 0.7231], ["N", 0.4764, 0.256, 0.9406], ["O", 0.3006, 0.2345, 0.4894], ["O", 0.9893, 0.6801, 0.6406], ["N", 0.0828, 0.4132, 0.8539], ["O", 0.6081, 0.9734, 0.951], ["O", 0.0357, 0.6979, 0.5374], ["O", 0.4459, 0.5672, 0.6283], ["N", 0.589, 0.0292, 0.8333], ["O", 0.7955, 0.4312, 0.8299], ["Ga", 0.5034, 0.4341, 0.5315], ["O", 0.9381, 0.5908, 0.7984], ["Ga", 0.2425, 0.6887, 0.8193], ["O", 0.2557, 0.8273, 0.4847], ["O", 0.343, 0.4816, 0.9695], ["O", 0.6741, 0.2452, 0.7742], ["Hf", 0.462, 0.4646, 0.8331], ["O", 0.9818, 0.4457, 0.5808], ["O", 0.6409, 0.016, 0.7085], ["O", 0.1274, 0.2147, 0.708], ["O", 0.1473, 0.8765, 0.589], ["Hf", 0.0366, 0.8658, 0.6348], ["O", 0.8799, 0.167, 0.8469], ["Ga", 0.7103, 0.3889, 0.6816], ["O", 0.0434, 0.9824, 0.6833], ["N", 0.1137, 0.5347, 0.7222], ["N", 0.8374, 0.9367, 0.8714], ["Hf", 0.9291, 0.6113, 0.5802], ["Ga", 0.6175, 0.561, 0.6187], ["O", 0.9781, 0.0422, 0.6118], ["Ga", 0.2838, 0.2506, 0.6997], ["N", 0.9718, 0.3268, 0.7676], ["Hf", 0.08, 0.9, 0.7417], ["O", 0.4104, 0.0099, 0.9057], ["Ga", 0.7549, 0.8151, 0.6071], ["Ga", 0.5146, 0.0997, 0.6803], ["N", 0.3107, 0.5432, 0.8026], ["Ga", 0.8688, 0.7901, 0.9045], ["O", 0.2004, 0.1905, 0.7866], ["Ga", 0.9632, 0.4287, 0.8136], ["Ga", 0.3391, 0.4637, 0.6528], ["O", 0.9929, 0.2061, 0.5373], ["N", 0.4044, 0.3237, 0.7937], ["N", 0.8518, 0.4735, 0.687], ["Hf", 0.2113, 0.7727, 0.5415], ["Hf", 0.7315, 0.2675, 0.8339], ["Ga", 0.889, 0.0144, 0.8188], ["Ga", 0.9178, 0.8179, 0.5203], ["Hf", 0.8729, 0.3514, 0.5343], ["O", 0.7471, 0.6509, 0.7464], ["N", 0.6311, 0.6157, 0.4625], ["O", 0.1832, 0.7887, 0.6786], ["O", 0.6406, 0.3977, 0.6279], ["Ga", 0.6889, 0.6252, 0.5191], ["O", 0.564, 0.3052, 0.8521], ["O", 0.7565, 0.2622, 0.5663], ["Ga", 0.6172, 0.2564, 0.5956], ["Ga", 0.2773, 0.5346, 0.7452], ["O", 0.0226, 0.291, 0.645], ["O", 0.8197, 0.5282, 0.5348], ["O", 0.7736, 0.0287, 0.7728], ["Ga", 0.0449, 0.6504, 0.7599], ["Hf", 0.2394, 0.0627, 0.8997], ["O", 0.5861, 0.5633, 0.7975], ["O", 0.7668, 0.6444, 0.6059], ["Ga", 0.3408, 0.2466, 0.5878], ["N", 0.4866, 0.2832, 0.5551], ["O", 0.7957, 0.8324, 0.6651], ["Hf", 0.9948, 0.3781, 0.7068], ["N", 0.0718, 0.4157, 0.4969], ["Ga", 0.1354, 0.2575, 0.5126], ["O", 0.5813, 0.4531, 0.716], ["Ga", 0.134, 0.6282, 0.6707], ["Hf", 0.244, 0.3052, 0.8352], ["Hf", 0.3472, 0.0914, 0.7795], ["O", 0.2426, 0.9811, 0.7389], ["N", 0.1618, 0.7637, 0.7767], ["N", 0.0135, 0.0209, 0.7811], ["N", 0.6056, 0.8707, 0.6123], ["O", 0.6972, 0.1781, 0.8968], ["Hf", 0.8293, 0.6604, 0.6899], ["O", 0.7542, 0.788, 0.9517], ["Hf", 0.3537, 0.8464, 0.716], ["Ga", 0.1352, 0.7882, 0.9031], ["O", 0.5706, 0.7896, 0.8863], ["Ga", 0.4142, 0.6426, 0.576], ["O", 0.5589, 0.8084, 0.7228], ["O", 0.9599, 0.7559, 0.7242], ["O", 0.1554, 0.2092, 0.8833], ["O", 0.208, 0.0385, 0.9607], ["Ga", 0.4264, 0.1521, 0.519], ["N", 0.3632, 0.8606, 0.9847], ["O", 0.1585, 0.6315, 0.9853], ["O", 0.1371, 0.6264, 0.4569], ["O", 0.3833, 0.6582, 0.7226], ["N", 0.2276, 0.6779, 0.8775], ["O", 0.6474, 0.2386, 0.6947], ["O", 0.5454, 0.1266, 0.6229], ["N", 0.773, 0.7673, 0.5006], ["O", 0.6299, 0.153, 0.4587], ["Ga", 0.6253, 0.8736, 0.6732], ["O", 0.7318, 0.5116, 0.9564], ["O", 0.3359, 0.2907, 0.6435], ["N", 0.4207, 0.9469, 0.6675], ["O", 0.459, 0.4303, 0.4774], ["Ga", 0.0489, 0.3259, 0.9051], ["O", 0.35, 0.1422, 0.8465], ["O", 0.5262, 0.7042, 0.9624], ["Ga", 0.0459, 0.1781, 0.7658], ["Ga", 0.6734, 0.8934, 0.858], ["O", 0.1573, 0.9299, 0.8761], ["N", 0.9931, 0.9607, 0.5063], ["Hf", 0.6172, 0.9364, 0.7745], ["O", 0.3749, 0.8053, 0.5751], ["O", 0.8127, 0.3257, 0.4765], ["Ga", 0.112, 0.3834, 0.6104], ["Hf", 0.521, 0.309, 0.7468], ["O", 0.3419, 0.4109, 0.7104], ["O", 0.1316, 0.4495, 0.9361], ["Hf", 0.76, 0.6207, 0.8142], ["Ga", 0.9838, 0.0535, 0.5553], ["O", 0.1187, 0.1438, 0.4612], ["Hf", 0.5691, 0.6249, 0.7331], ["N", 0.7849, 0.6676, 0.8752]]}, "structure_after_r2scan": {"lattice_angstrom": [[11.229, 0.0, 0.0], [0.0, 11.229, 0.0], [0.0, 0.0, 31.664]], "sites_fractional": [["Ge", 0.0176, 0.0199, 0.452], ["Ge", 0.2456, 0.2223, 0.4363], ["Ge", 0.0445, 0.5016, 0.4458], ["Ge", 0.2283, 0.7451, 0.4393], ["Ge", 0.535, 0.0311, 0.4456], ["Ge", 0.7348, 0.2518, 0.437], ["Ge", 0.5235, 0.5197, 0.4376], ["Ge", 0.7352, 0.7315, 0.4453], ["Ge", 0.3847, 0.1082, 0.3959], ["Ge", 0.3757, 0.6309, 0.3991], ["Ge", 0.876, 0.1219, 0.4021], ["Ge", 0.8814, 0.6139, 0.4046], ["Si", 0.1411, 0.3755, 0.396], ["Si", 0.1189, 0.8849, 0.3992], ["Si", 0.6265, 0.3832, 0.393], ["Si", 0.6364, 0.8795, 0.4021], ["Si", 0.247, 0.9959, 0.3539], ["Si", 0.2562, 0.5041, 0.3538], ["Si", 0.7529, 0.0003, 0.3559], ["Si", 0.7561, 0.5033, 0.3543], ["Ge", 0.0032, 0.2508, 0.3562], ["Ge", 0.9971, 0.7498, 0.3569], ["Ge", 0.4999, 0.2523, 0.3536], ["Ge", 0.5046, 0.7589, 0.3564], ["Ge", 0.1264, 0.1236, 0.3103], ["Ge", 0.3736, 0.3764, 0.3103], ["Ge", 0.1264, 0.6236, 0.3103], ["Ge", 0.3736, 0.8764, 0.3103], ["Ge", 0.6264, 0.1236, 0.3103], ["Ge", 0.8736, 0.3764, 0.3103], ["Ge", 0.6264, 0.6236, 0.3103], ["Ge", 0.8736, 0.8764, 0.3103], ["Ge", 0.0014, 0.9986, 0.265], ["Ge", 0.2486, 0.2514, 0.265], ["Ge", 0.0014, 0.4986, 0.265], ["Ge", 0.2486, 0.7514, 0.265], ["Ge", 0.5014, 0.9986, 0.265], ["Ge", 0.7486, 0.2514, 0.265], ["Ge", 0.5014, 0.4986, 0.265], ["Ge", 0.7486, 0.7514, 0.265], ["Ge", 0.3736, 0.1236, 0.2207], ["Ge", 0.3736, 0.6236, 0.2207], ["Ge", 0.8736, 0.1236, 0.2207], ["Ge", 0.8736, 0.6236, 0.2207], ["Si", 0.1264, 0.3764, 0.2207], ["Si", 0.1264, 0.8764, 0.2207], ["Si", 0.6264, 0.3764, 0.2207], ["Si", 0.6264, 0.8764, 0.2207], ["Si", 0.2486, 0.9986, 0.1773], ["Si", 0.2486, 0.4986, 0.1773], ["Si", 0.7486, 0.9986, 0.1773], ["Si", 0.7486, 0.4986, 0.1773], ["Ge", 0.0014, 0.2514, 0.1773], ["Ge", 0.0014, 0.7514, 0.1773], ["Ge", 0.5014, 0.2514, 0.1773], ["Ge", 0.5014, 0.7514, 0.1773], ["Ge", 0.1264, 0.1236, 0.133], ["Ge", 0.3736, 0.3764, 0.133], ["Ge", 0.1264, 0.6236, 0.133], ["Ge", 0.3736, 0.8764, 0.133], ["Ge", 0.6264, 0.1236, 0.133], ["Ge", 0.8736, 0.3764, 0.133], ["Ge", 0.6264, 0.6236, 0.133], ["Ge", 0.8736, 0.8764, 0.133], ["Ge", 0.9989, 0.9978, 0.086], ["Ge", 0.2447, 0.254, 0.0842], ["Ge", 0.0021, 0.5005, 0.0864], ["Ge", 0.2444, 0.7526, 0.089], ["Ge", 0.5036, 0.9999, 0.0871], ["Ge", 0.7426, 0.2503, 0.0879], ["Ge", 0.4992, 0.5001, 0.0878], ["Ge", 0.7504, 0.7483, 0.0862], ["Ge", 0.3678, 0.1143, 0.0417], ["Ge", 0.3385, 0.5929, 0.048], ["Ge", 0.8831, 0.143, 0.0434], ["Ge", 0.8745, 0.6201, 0.0398], ["Si", 0.1128, 0.3758, 0.038], ["Si", 0.1198, 0.8715, 0.043], ["Si", 0.621, 0.3739, 0.0422], ["Si", 0.6184, 0.865, 0.0434], ["Si", 0.2584, 0.9708, 0.0009], ["Si", 0.1974, 0.4968, 0.9828], ["Si", 0.704, 0.9203, 0.9772], ["Si", 0.7721, 0.4658, 0.0019], ["Ge", 0.9284, 0.3039, 0.9951], ["Ge", 0.0225, 0.7308, 0.9939], ["Ge", 0.4891, 0.246, 0.997], ["Ge", 0.4508, 0.7488, 0.0136], ["Hf", 0.436, 0.9623, 0.606], ["N", 0.9366, 0.2477, 0.9404], ["O", 0.6771, 0.8101, 0.8072], ["Ga", 0.7417, 0.1538, 0.7307], ["Ga", 0.1779, 0.4884, 0.5332], ["Hf", 0.6433, 0.6395, 0.9205], ["Hf", 0.4592, 0.8667, 0.9314], ["O", 0.3431, 0.0966, 0.5698], ["O", 0.8876, 0.8402, 0.5819], ["O", 0.884, 0.1957, 0.7062], ["Ga", 0.1866, 0.523, 0.888], ["Hf", 0.5057, 0.148, 0.8811], ["Ga", 0.9902, 0.1425, 0.6649], ["N", 0.2683, 0.6146, 0.5454], ["N", 0.5543, 0.5834, 0.5587], ["O", 0.6372, 0.6492, 0.6741], ["Ga", 0.4228, 0.4155, 0.9259], ["N", 0.1803, 0.5179, 0.6369], ["O", 0.8045, 0.0235, 0.9699], ["N", 0.9975, 0.7837, 0.9396], ["Hf", 0.8324, 0.1126, 0.9136], ["O", 0.5292, 0.5232, 0.895], ["O", 0.4234, 0.9473, 0.7713], ["O", 0.4669, 0.0219, 0.4961], ["N", 0.3204, 0.417, 0.8791], ["N", 0.195, 0.3357, 0.5647], ["N", 0.4056, 0.177, 0.7232], ["N", 0.464, 0.258, 0.9422], ["O", 0.2937, 0.2428, 0.4908], ["O", 0.9781, 0.6866, 0.6416], ["N", 0.0693, 0.4259, 0.8567], ["O", 0.5868, 0.9711, 0.9519], ["O", 0.0264, 0.7051, 0.5388], ["O", 0.4345, 0.5787, 0.6301], ["N", 0.5782, 0.0345, 0.8364], ["O", 0.7808, 0.4355, 0.8316], ["Ga", 0.4957, 0.4425, 0.5326], ["O", 0.9238, 0.5984, 0.8], ["Ga", 0.2267, 0.6866, 0.8213], ["O", 0.2505, 0.8295, 0.4861], ["O", 0.3369, 0.483, 0.97], ["O", 0.6586, 0.2546, 0.7756], ["Hf", 0.4512, 0.4663, 0.834], ["O", 0.973, 0.4568, 0.5821], ["O", 0.6309, 0.0257, 0.7103], ["O", 0.1183, 0.2257, 0.7093], ["O", 0.1331, 0.8841, 0.5911], ["Hf", 0.0207, 0.8743, 0.6367], ["O", 0.868, 0.1753, 0.8502], ["Ga", 0.7013, 0.3996, 0.6826], ["O", 0.0297, 0.9908, 0.6852], ["N", 0.1013, 0.5442, 0.7239], ["N", 0.8258, 0.945, 0.8748], ["Hf", 0.9161, 0.6203, 0.5804], ["Ga", 0.6059, 0.5713, 0.6198], ["O", 0.9654, 0.0501, 0.613], ["Ga", 0.2741, 0.2589, 0.6993], ["N", 0.9655, 0.3372, 0.7694], ["Hf", 0.0691, 0.907, 0.7439], ["O", 0.3939, 0.0128, 0.9059], ["Ga", 0.742, 0.8242, 0.6069], ["Ga", 0.5015, 0.1049, 0.6808], ["N", 0.2896, 0.5375, 0.8042], ["Ga", 0.8583, 0.7959, 0.9067], ["O", 0.1848, 0.1963, 0.7888], ["Ga", 0.9496, 0.4373, 0.8157], ["Ga", 0.3299, 0.4715, 0.6535], ["O", 0.9842, 0.2117, 0.539], ["N", 0.3953, 0.3241, 0.7945], ["N", 0.8431, 0.483, 0.6891], ["Hf", 0.1999, 0.7832, 0.5429], ["Hf", 0.7171, 0.2715, 0.8352], ["Ga", 0.8784, 0.0236, 0.8215], ["Ga", 0.9111, 0.8255, 0.5207], ["Hf", 0.8631, 0.357, 0.5361], ["O", 0.7356, 0.6604, 0.7479], ["N", 0.6243, 0.6215, 0.4634], ["O", 0.1715, 0.7968, 0.6814], ["O", 0.6282, 0.4084, 0.6296], ["Ga", 0.6783, 0.6322, 0.52], ["O", 0.5515, 0.3112, 0.854], ["O", 0.7475, 0.271, 0.5693], ["Ga", 0.6063, 0.2659, 0.5974], ["Ga", 0.2657, 0.5421, 0.7458], ["O", 0.0081, 0.2982, 0.6463], ["O", 0.807, 0.533, 0.5368], ["O", 0.7608, 0.0425, 0.7763], ["Ga", 0.0316, 0.6581, 0.7617], ["Hf", 0.2248, 0.0697, 0.8995], ["O", 0.5697, 0.5726, 0.7989], ["O", 0.7545, 0.6544, 0.6067], ["Ga", 0.3292, 0.2572, 0.5876], ["N", 0.4771, 0.2926, 0.5569], ["O", 0.7921, 0.8425, 0.6649], ["Hf", 0.9879, 0.3877, 0.7081], ["N", 0.0599, 0.4221, 0.4974], ["Ga", 0.1251, 0.2654, 0.5131], ["O", 0.5732, 0.465, 0.717], ["Ga", 0.1222, 0.6368, 0.672], ["Hf", 0.2269, 0.3182, 0.8347], ["Hf", 0.3357, 0.105, 0.781], ["O", 0.2303, 0.9884, 0.7413], ["N", 0.1458, 0.7704, 0.7808], ["N", 0.0015, 0.0275, 0.7831], ["N", 0.594, 0.8799, 0.6159], ["O", 0.683, 0.1835, 0.8993], ["Hf", 0.8192, 0.669, 0.6912], ["O", 0.7452, 0.7967, 0.9537], ["Hf", 0.3425, 0.8586, 0.7172], ["Ga", 0.1238, 0.7942, 0.9037], ["O", 0.5606, 0.7921, 0.8866], ["Ga", 0.4026, 0.6516, 0.577], ["O", 0.5484, 0.8196, 0.7236], ["O", 0.9482, 0.7638, 0.726], ["O", 0.1455, 0.2204, 0.8846], ["O", 0.1997, 0.0423, 0.9611], ["Ga", 0.42, 0.1606, 0.5199], ["N", 0.353, 0.861, 0.9855], ["O", 0.1516, 0.6347, 0.987], ["O", 0.1321, 0.6303, 0.4587], ["O", 0.3718, 0.6691, 0.7266], ["N", 0.2221, 0.6845, 0.8802], ["O", 0.6402, 0.2494, 0.6957], ["O", 0.5365, 0.1345, 0.6241], ["N", 0.7674, 0.7716, 0.5014], ["O", 0.6229, 0.158, 0.46], ["Ga", 0.6241, 0.8816, 0.6753], ["O", 0.7233, 0.5192, 0.958], ["O", 0.3262, 0.299, 0.6437], ["N", 0.4019, 0.9596, 0.6681], ["O", 0.4569, 0.4342, 0.4784], ["Ga", 0.0377, 0.3331, 0.9062], ["O", 0.3369, 0.1493, 0.8475], ["O", 0.5154, 0.7078, 0.962], ["Ga", 0.0315, 0.1843, 0.7655], ["Ga", 0.6633, 0.8983, 0.8596], ["O", 0.1384, 0.9376, 0.8775], ["N", 0.993, 0.9654, 0.5074], ["Hf", 0.6067, 0.9461, 0.7761], ["O", 0.3637, 0.8146, 0.5766], ["O", 0.8021, 0.3275, 0.4792], ["Ga", 0.1003, 0.3899, 0.6117], ["Hf", 0.507, 0.3194, 0.746], ["O", 0.3347, 0.4191, 0.7114], ["O", 0.1233, 0.4529, 0.9393], ["Hf", 0.7469, 0.6274, 0.8153], ["Ga", 0.9784, 0.0583, 0.5563], ["O", 0.1122, 0.1515, 0.4621], ["Hf", 0.5583, 0.6353, 0.7344], ["N", 0.7754, 0.6751, 0.8762]]}, "definitions": "The barrier for holes is the channel's valence edge less the insulator's, and that for electrons is the insulator's conduction edge less the channel's. By our own rule, the glass's valence edge passes over one filled level for every 20 anions, which in oxides usually puts it 0.2 to 0.7 eV under the highest, and with nitrogen can put it further. Its conduction edge passes over up to as many empty levels that are spread over fewer than ten atoms.", "run_times": ["r²SCAN and HSE06 on the channel's crystal in our DFT code (8 atoms): 227 s on 16 vCPUs (AMD EPYC).", "melt, quench and vibrations of the glass with PET-MAD, 6 runs (119 atoms): 1,330 to 1,937 s each on 4 vCPUs (AMD EPYC, Intel Xeon).", "r²SCAN relaxation of the glass in our DFT code, 6 runs (119 atoms): 323 to 1,341 s each on 16 vCPUs (Intel Xeon).", "levels of the glass in our DFT code, once with HSE06 and twice with dielectric-dependent PBE0, 6 runs (119 atoms): 588 to 1,391 s each on 16 vCPUs (AMD EPYC, Intel Xeon).", "melt and quench of the insulator on the channel with PET-MAD, 10 runs (238 atoms): 553 to 1,222 s each on 16 vCPUs (AMD EPYC, Intel Xeon).", "r²SCAN relaxation of the stack in our DFT code, 10 runs (238 atoms): 267 to 1,088 s each on 16 vCPUs (AMD EPYC, Intel Xeon)."]}